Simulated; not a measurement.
{"formula": "Mo2OsB2", "space_group": "Pnnm", "property": "optical response and colour of a metal", "method": {"name": "r²SCAN", "program": "dft", "known_error": "In our tests on 21 metals, its reflectance near 633 nm missed the measured one by 4 percentage points in the median, but by 19 to 28 in copper, TiN and AuAl₂, and in an earlier test by 38 in VN."}, "notes": ["The spectrum is that of independent particles, without local fields or spin–orbit coupling. The free electrons' damping isn't calculated, but taken as 0.1 eV. The transitions between bands are smeared by 0.1 eV, and their lifetimes, which would smooth peaks and dips, are left out.", "A reflectance is a flat surface's at normal incidence, and the colour is that of its mirror reflection in daylight. They and ε are means over polarisations. The film is free-standing and has that mean ε, and the sunlight is AM1.5G. The sphere is far smaller than the wavelength, and a value for a range is a mean over photon energy.", "The lowest plasmon is taken as the first energy at which ε₁ rises through zero with an ε₂ under 2, or under 5 if that zero is sharp."], "structure": {"cell": {"a": 7.539, "b": 9.607, "c": 3.063}, "sites": [["Mo", "4g", 0.0759, 0.1392, 0], ["Mo", "4g", 0.3074, 0.8687, 0], ["Os", "4g", 0.1184, 0.6064, 0], ["B", "4g", 0.3782, 0.2664, 0], ["B", "4g", 0.3855, 0.4602, 0]], "relaxed_in": "r²SCAN", "starting_structure": "a calculated one from the Materials Project"}, "values": {"unscreened_plasma_energy_of_free_electrons_eV": 3.83, "least_unscreened_plasma_energy_over_polarisations_eV": 3.23, "polarisation_of_plasmon_and_onset": "along c", "lowest_plasmon_eV": null, "interband_onset_eV": null, "reflectance_percent": {"450 nm": 55, "550 nm": 59, "633 nm": 62, "650 nm": 62}, "permittivity_at_633_nm": {"ε1": -2.6, "ε2": 30}, "interband_ε2": {"0.5 eV": 102, "0.75 eV": 82, "1 eV": 59, "1.25 eV": 46, "1.5 eV": 36, "2 eV": 29, "3 eV": 18, "5 eV": 15}, "plasmonic_quality_−ε1/ε2_at_633_nm": 0.09, "colour_CIELAB": {"L*": 82, "a*": 0, "b*": 4, "C*": 4}, "sunlight_absorbed_by_an_opaque_piece_percent": 36, "daylight_through_a_10_nm_film_percent": 16, "width_of_hyperbolic_range_eV": 0.0, "absorption_of_a_small_sphere_in_water_um2_per_um3": {"400 to 700 nm": 12, "700 to 1350 nm": 3.4}, "mean_interband_ε2_from_800_to_2500_nm": 62}, "ground_state": {"method": "r²SCAN", "program": "dft", "energy_above_hull_meV_per_atom": 50, "magnetic_order": "none"}, "notes_on_the_results": {"notes": ["The free electrons' plasma energy is 3.83 eV (3.2 along a, 3.8 along b and 4.4 along c). The plasmon is given for light polarised along c, where the crystal conducts best. That polarisation's ε₁ first rises through zero at 1.79 eV, but with an ε₂ of 33 that is too damped to count as a plasmon. That polarisation has no plasmon up to 24 eV.", "For light polarised along c, the ε₂ of the transitions between bands is already over 1 at 0.3 eV, the lowest energy that is looked at, so no onset is given.", "At 633 nm, by axis, ε is −0.38 + 31i along a, −8.9 + 25i along b and 1.6 + 33i along c. Depending on the polarisation, it reflects 61% along a, 65% along b and 61% along c, a contrast of 4 points.", "The absorption of a small sphere of it in water has no strong, clear peak between 0.5 and 5 eV, but rises to 35 μm² per μm³ by 5 eV. The sphere's plasmon needs ε₁ near −3.5 and a small ε₂.", "From 2.74 eV to 4.78 eV, ε₁ is negative for one polarisation and positive for another, and that is the widest of several such stretches. But to count as hyperbolic it has to be larger in size than ε₂ in both, and no such range is 0.05 eV wide. Within that stretch it comes nearest at 4.56 eV, where ε is −0.26 + 16i along a, 2.4 + 16i along b and −2.8 + 18i along c."]}, "run_times": {"this_property": ["r²SCAN single point with independent-particle optics (20 atoms, 280 k-points, 140-point k-mesh for the optics, 237 bands, k·p interpolation between the k-points): 65 s on 16 vCPUs (AMD EPYC)."]}}